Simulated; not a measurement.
{"formula": "Ga3O3(AsO4)", "space_group": "R3m", "property": "refractive index and optical absorption", "method": {"name": "r²SCAN by independent particles, moved to HSE06's gap, without excitons, local fields, phonons or spin–orbit coupling", "program": "dft", "known_error": "In our tests on 54 crystals with direct gaps over 1.2 eV, it missed the refractive index measured below the gap by 3% on average, while Abbe numbers were about a quarter too high, and absorption near the edge was often only half the measured."}, "notes": ["The remaining notes are on the crystal's structure and ground state.", "The gap in r²SCAN is typically 20 to 30% too narrow, by our tests."], "values": {"refractive_index_at_long_wavelengths": 1.8, "electronic_permittivity": 3.23, "refractive_index_at_589_nm": 1.82, "refractive_index_at_589_nm_by_polarisation": {"across c": 1.83, "along c": 1.81}, "birefringence_at_long_wavelengths": 0.019, "birefringence_at_589_nm": 0.021, "abbe_number": 46, "onset_of_direct_absorption_at_1_per_μm_eV": 4.75, "onset_above_band_gap_eV": 0.11, "onset_of_direct_absorption_at_10_per_μm_eV": 5.96, "direct_absorption_at_589_nm_per_μm": 0, "efficiency_of_an_ideal_solar_cell_0.5_μm_thick_by_direct_absorption_percent": 0.0}, "structure": {"cell": {"a": 8.02, "c": 6.842}, "sites": [["Ga", "9b", 0.1281, 0.8719, 0], ["As", "3a", 0, 0, 0.5887], ["O", "3a", 0, 0, 0.8407], ["O", "9b", 0.2064, 0.7936, 0.7751], ["O", "9b", 0.2168, 0.7832, 0.2048]], "relaxed_in": "r²SCAN", "starting_structure": "a calculated one, made by putting other elements into a structure from the Materials Project or the Crystallography Open Database and relaxing it with the learned potential PET-OMat"}, "ground_state": {"method": "r²SCAN", "program": "dft", "energy_above_hull_meV_per_atom": 16, "magnetic_order": "none"}, "notes_on_the_results": {"notes": ["Every transition is moved up by 1.21 eV, which makes the least direct gap 4.73 eV, as in HSE06. The band gap in HSE06 is 4.64 eV, and without phonons nothing is absorbed between the two.", "The transition across r²SCAN's least direct gap, at Γ, is allowed: its Kane energy 2|p|²/m is 4.00 eV, as a mean over polarisations (6.0 across c and 0.00 along c). That is summed over the 2 transitions within about 0.03 eV of the lowest.", "Some polarisation reaches 1 per μm at 4.74 eV, and at 5.15 eV all of them do, a spread of 0.41 eV. By axis, it is first reached at 4.74 eV across c and 5.15 eV along c.", "Up to 12 eV, the mean ε₂, smoothed, has peaks of 2.9 at 8.4 eV and 3.3 at 10.3 eV.", "The onsets share the error of HSE06's gap. In our tests on crystals other than halides to which it gave 4 to 6 eV, HSE06 missed 14 measured band gaps by 0.4 eV on average, nearly always too narrow, and 28 edges of absorption by as much, either way."]}, "run_times": {"this_property": ["HSE06 single point with band energies (11 atoms, 54 k-points, bands at 2 k-points): 16 s on 16 vCPUs (AMD EPYC).", "r²SCAN single point with independent-particle optics, 2 runs (11 atoms, 144 k-points): 13 s (1 k-point for the optics, 19 empty bands) and 5.2 min (30 empty bands) on 4 vCPUs (AMD EPYC).", "Together these used 26 vCPU-minutes."]}}